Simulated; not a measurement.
{"formula": "LaYCo2Si2", "space_group": "P4mm", "property": "electric field gradients and quadrupole couplings", "method": {"name": "r²SCAN", "program": "dft", "known_error": "In our tests on 74 crystals, none a known magnet or with a U, 83 quadrupole couplings lay typically 10% from the measured ones, but small ones can be far off, and in four salts with nearly degenerate d orbitals Fe's Mössbauer splittings were mostly 1.6 to 3 times too large."}, "notes": ["The gradients are for atoms at rest. Vzz is the tensor's principal value of largest size. A coupling is the size of eQVzz/h, for the isotope's tabulated quadrupole moment Q (Stone, IAEA, INDC(NDS)-0833, 2021). A site's number counts its element's sites in the structure's order.", "The gradients are those of the magnetic state, whose order, uneven filling of the orbitals or slight distortion can give a site a gradient or an asymmetry that the structure's symmetry forbids. Where it makes a site's atoms differ, the largest is given. An NQR line leaves out the hyperfine field of that order, which would split it.", "The remaining notes are on the crystal's structure and ground state.", "r²SCAN puts the magnetic metals Cr, Fe and Co too low in energy beside many of their compounds, so one that has been made can seem unstable, most of all where that element is among its competing phases.", "r²SCAN can give a metal moments that are too large, or that the real one lacks, and can choose the wrong order."], "caution": "Some of these results are doubtful; see the notes after them.", "values": {"sites": {"La": {"Vzz_1e21_V_per_m2": -4.01, "asymmetry": 0.13, "isotope": "139La", "quadrupole_coupling_size_MHz": 20.0, "highest_NQR_line_MHz": 4.28}, "Y": {"Vzz_1e21_V_per_m2": 5.06, "asymmetry": 0.18}, "Co": {"Vzz_1e21_V_per_m2": -4.42, "asymmetry": 0.79, "Vzz_axis": "along c", "isotope": "59Co", "quadrupole_coupling_size_MHz": 44.9, "highest_NQR_line_MHz": 8.98}, "Si1": {"Vzz_1e21_V_per_m2": 0.74, "asymmetry": 0.19}, "Si2": {"Vzz_1e21_V_per_m2": 1.29, "asymmetry": 0.37}}}, "structure": {"cell": {"a": 4.032, "c": 6.97}, "sites": [["La", "1a", 0, 0, 0], ["Y", "1b", 0.5, 0.5, 0.3839], ["Co", "2c", 0.5, 0, 0.674], ["Si", "1a", 0, 0, 0.5021], ["Si", "1b", 0.5, 0.5, 0.8408]], "relaxed_in": "r²SCAN", "starting_structure": "a calculated one from the Open Quantum Materials Database"}, "ground_state": {"method": "r²SCAN", "program": "dft", "energy_above_hull_meV_per_atom": 13, "magnetic_order": "antiferromagnetic", "kind_of_order_is_decided_in_this_method": false}, "notes_on_the_results": {"notes": ["By Löwdin's projections, Co's d orbitals hold 7.93 electrons, and dxy + dx²−y² − (dxz + dyz)/2 − dz² is −0.16, with z along the axis of Vzz. These counts move charge from anions to cations, so they compare only between sites with like neighbours, and to about 0.03 electron. A positive imbalance makes Vzz more positive, but uneven p orbitals, which aren't counted, often outweigh it.", "At La, Y, Si1 and Si2, a coarser mesh of k-points may change the gradient by up to a quarter, or by 0.04 × 10²¹ V/m² where it is small.", "The remaining notes are on the crystal's structure and ground state.", "The magnetic order is undecided, since the lowest states are too close to rank with confidence.", "In its magnetic order, a distortion strains the crystal by up to 1.0%, which is averaged out in the structure that is given."]}, "run_times": {"this_property": ["r²SCAN single point with electric field gradients, 2 runs (12 atoms, spin-polarised): 61 s (360 k-points) and 1.9 min (864 k-points) on 16 vCPUs (AMD EPYC).", "r²SCAN single point (12 atoms, 360 k-points, spin-polarised): 87 s on 16 vCPUs (AMD EPYC).", "Together these used 71 vCPU-minutes."]}}